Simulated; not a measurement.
{"formula": "TiVMo4", "space_group": "P4/mmm", "property": "optical response and colour of a metal", "method": {"name": "r²SCAN", "program": "dft", "known_error": "In our tests on 21 metals, its reflectance near 633 nm missed the measured one by 4 percentage points in the median, but by 19 to 28 in copper, TiN and AuAl₂, and in an earlier test by 38 in VN."}, "notes": ["The spectrum is that of independent particles, without local fields or spin–orbit coupling. The free electrons' damping isn't calculated, but taken as 0.1 eV. The transitions between bands are smeared by 0.1 eV, and their lifetimes, which would smooth peaks and dips, are left out.", "A reflectance is a flat surface's at normal incidence, and the colour is that of its mirror reflection in daylight. They and ε are means over polarisations. The film is free-standing and has that mean ε, and the sunlight is AM1.5G. The sphere is far smaller than the wavelength, and a value for a range is a mean over photon energy.", "The lowest plasmon is taken as the first energy at which ε₁ rises through zero with an ε₂ under 2, or under 5 if that zero is sharp. The strongest peak of energy loss can lie far higher. Over 8 eV ε₁ often grazes zero, so the plasmon can be many eV wide, and another zero could have counted. Its energy hasn't been tested against measurement."], "structure": {"cell": {"a": 3.11, "c": 9.427}, "sites": [["Ti", "1a", 0, 0, 0], ["V", "1d", 0.5, 0.5, 0.5], ["Mo", "2g", 0, 0, 0.3362], ["Mo", "2h", 0.5, 0.5, 0.1749]], "relaxed_in": "r²SCAN", "starting_structure": "a calculated one from the Alexandria database"}, "values": {"unscreened_plasma_energy_of_free_electrons_eV": 6.51, "least_unscreened_plasma_energy_over_polarisations_eV": 5.29, "polarisation_of_plasmon_and_onset": "across c", "lowest_plasmon_eV": 11.16, "interband_onset_eV": null, "reflectance_percent": {"450 nm": 57, "550 nm": 61, "633 nm": 59, "650 nm": 60}, "permittivity_at_633_nm": {"ε1": -0.75, "ε2": 28}, "interband_ε2": {"0.5 eV": 53, "0.75 eV": 53, "1 eV": 54, "1.25 eV": 40, "1.5 eV": 35, "2 eV": 28, "3 eV": 21, "5 eV": 17}, "plasmonic_quality_−ε1/ε2_at_633_nm": 0.03, "colour_CIELAB": {"L*": 82, "a*": -2, "b*": 2, "C*": 3}, "sunlight_absorbed_by_an_opaque_piece_percent": 34, "daylight_through_a_10_nm_film_percent": 14, "width_of_hyperbolic_range_eV": 0.0, "absorption_of_a_small_sphere_in_water_um2_per_um3": {"400 to 700 nm": 10, "700 to 1350 nm": 3.5}, "mean_interband_ε2_from_800_to_2500_nm": 47}, "ground_state": {"method": "r²SCAN", "program": "dft", "energy_above_hull_meV_per_atom": 11, "magnetic_order": "none"}, "notes_on_the_results": {"notes": ["The free electrons' plasma energy is 6.51 eV (7.0 across c and 5.3 along c). The plasmon is given for light polarised across c, where the crystal conducts best. That polarisation's ε₁ first rises through zero at 1.97 eV, but with an ε₂ of 26 that is too damped to count as a plasmon. The lowest zero that is sharp, or has little loss, is the plasmon at 11.16 eV.", "Up to 8 eV, the mean ε₂ of the transitions between bands has a local peak of 26 at 3.8 eV. For light polarised across c, the ε₂ of the transitions between bands is already over 1 at 0.3 eV, the lowest energy that is looked at, so no onset is given. A clear window, in which it stays under 1 just above the plasmon, is looked for only where the plasmon lies under 5 eV.", "At 633 nm, depending on the polarisation, it reflects 58% across c and 62% along c, a contrast of 5 points by the unrounded values.", "The absorption of a small sphere of it in water has no strong, clear peak between 0.5 and 5 eV, but rises to 25 μm² per μm³ by 5 eV. The sphere's plasmon needs ε₁ near −3.5 and a small ε₂.", "From 3.76 eV to 4.19 eV, ε₁ is negative for one polarisation and positive for another, and that is the widest of several such stretches. But to count as hyperbolic it has to be larger in size than ε₂ in both, and no such range is 0.05 eV wide. Within that stretch it comes nearest at 4.00 eV, where ε is −6.0 + 24i across c and 1.3 + 23i along c."]}, "run_times": {"this_property": ["r²SCAN single point with independent-particle optics (6 atoms, 600 k-points, 300-point k-mesh for the optics, 101 bands, k·p interpolation between the k-points): 63 s on 4 vCPUs (Intel Xeon)."]}}